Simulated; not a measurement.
{"formula": "CdSiN2", "space_group": "I-42d", "property": "lattice thermal conductivity", "of": {"temperature_K": 300}, "method": {"name": "the phonons' Boltzmann equation with three-phonon, four-phonon and isotope scattering, and wave-like tunnelling between branches, on forces from r²SCAN", "program": "The DFT code, phono3py 4.13 and FourPhonon 1.3, with our own scripts for the force constants", "known_error": "In our test of r²SCAN near 300 K on 44 crystals that are bonded in three dimensions, it lay typically 13% above single crystals' measured values and 50% above polycrystals', and one in ten was off by a factor of 2."}, "notes": ["The crystal is taken as perfectly ordered, and any mixing of its elements on one kind of site, as in a solid solution, would usually lower the conductivity, and greatly if their masses differ widely.", "The conductivity is a mean over directions, for the perfect lattice as it is at 0 K, whether or not that survives to this temperature.", "The force constants were fitted to the forces in 140 randomly displaced supercells, with Born charges found by perturbation theory with r²SCAN.", "The strongest bonds set the cubic forces' share, which says little of a loosely held atom.", "The carriers' medians are weighted by the heat that each mode carries, and that of the free path needn't be the product of the other two. These medians follow whichever modes still carry the heat, so more scattering can raise them.", "Branches are counted from the lowest at each wavevector.", "The phonons' mesh has 1,694 wavevectors, and a listed mode's share of the heat is that of all its equivalent wavevectors together. The modes nearest Γ also stand for the longer waves that the mesh misses, so their shares, and those of the lowest frequencies, depend on the mesh.", "Tunnelling between branches is in the conductivity, and is left out of the shares of the heat and of the medians.", "The grains' walls are taken to scatter every phonon. The values by axis within one grain have the bulk crystal's tunnelling.", "Wavevectors q are in the reciprocal axes of the conventional cell.", "The remaining notes are on the crystal's structure and ground state.", "The gap in r²SCAN is typically 20 to 30% too narrow, by our tests."], "values": {"conductivity_W_per_m_K": 25, "conductivity_by_axis_W_per_m_K": {"a": 26, "b": 26, "c": 23}, "isotopically_pure_conductivity_W_per_m_K": 26, "conductivity_in_100_nm_grains_W_per_m_K": 8.6, "conductivity_by_axis_within_one_100_nm_grain_W_per_m_K": {"a": 8.7, "b": 8.7, "c": 8.3}, "frequency_below_which_heat_is_carried_in_100_nm_grains_cm-1": {"50%": 91, "90%": 418}, "percent_of_heat_by_the_lowest_three_branches_in_100_nm_grains": 62, "lattice_thermal_diffusivity_mm2_per_s": 11, "isochoric_heat_capacity_MJ_per_m3_K": 2.33, "heat_carriers": {"median_free_path_nm": 270, "median_speed_km_per_s": 3.8, "median_lifetime_ps": 66, "percent_of_heat_capacity_that_carries_half_the_heat": 0.37}, "frequency_below_which_heat_is_carried_cm-1": {"50%": 62, "90%": 246}, "percent_of_heat_by_frequency_cm-1": {"0 to 50": 39, "50 to 100": 45, "100 to 150": 6, "150 to 200": 0, "200 to 250": 1, "250 to 300": 2, "300 to 350": 2, "350 to 400": 1, "over 400": 4}, "percent_of_heat_by_branch": {"1": 33, "2": 21, "3": 32, "4": 1, "5": 1, "6": 1, "7 to 24": 11}, "modes_that_carry_the_most_heat": [{"branch": 3, "at": "q = (1/11, 0, 0)", "equivalent_wavevectors": 4, "frequency_cm-1": 46, "speed_km_per_s": 7.0, "lifetime_ps": 170, "percent_of_heat": 6.8}, {"branch": 3, "at": "q = (1/11, 0, 1/7)", "equivalent_wavevectors": 8, "frequency_cm-1": 64, "speed_km_per_s": 6.7, "lifetime_ps": 98, "percent_of_heat": 5.8}, {"branch": 1, "at": "q = (1/11, 0, 0)", "equivalent_wavevectors": 4, "frequency_cm-1": 23, "speed_km_per_s": 3.8, "lifetime_ps": 440, "percent_of_heat": 5.1}, {"branch": 3, "at": "q = (0, 0, 1/7)", "equivalent_wavevectors": 2, "frequency_cm-1": 36, "speed_km_per_s": 5.9, "lifetime_ps": 380, "percent_of_heat": 4.7}, {"branch": 3, "at": "q = (1/11, 1/11, 0)", "equivalent_wavevectors": 4, "frequency_cm-1": 62, "speed_km_per_s": 6.6, "lifetime_ps": 110, "percent_of_heat": 3.3}, {"branch": 1, "at": "q = (1/11, 0, 1/7)", "equivalent_wavevectors": 8, "frequency_cm-1": 26, "speed_km_per_s": 3.1, "lifetime_ps": 250, "percent_of_heat": 3.2}, {"branch": 2, "at": "q = (1/11, 0, 0)", "equivalent_wavevectors": 4, "frequency_cm-1": 30, "speed_km_per_s": 4.4, "lifetime_ps": 200, "percent_of_heat": 3.1}, {"branch": 3, "at": "q = (1/11, 1/11, 1/7)", "equivalent_wavevectors": 8, "frequency_cm-1": 80, "speed_km_per_s": 6.3, "lifetime_ps": 58, "percent_of_heat": 2.7}], "heat_capacity_weighted_anharmonic_linewidth_percent_of_frequency": 0.85, "cubic_forces_at_classical_thermal_displacements_percent_of_harmonic": 13, "four_phonon_percent_of_heat_carrying_phonons_scattering": 5, "tunnelling_percent_of_conductivity": 1}, "structure": {"cell": {"a": 4.801, "c": 8.165}, "sites": [["Cd", "4a", 0, 0, 0], ["Si", "4b", 0, 0, 0.5], ["N", "8d", 0.3429, 0.25, 0.125]], "relaxed_in": "r²SCAN", "starting_structure": "a calculated one from the Alexandria database"}, "ground_state": {"method": "r²SCAN", "program": "dft", "energy_above_hull_meV_per_atom": 23, "magnetic_order": "none"}, "notes_on_the_results": {"notes": ["The conductivity would be 5% higher without four-phonon scattering, and unchanged in the relaxation-time approximation.", "Our own correction for the longest sound waves, which phono3py's mesh samples poorly, gives 17% of the conductivity.", "By the fitted force constants, the lowest optical mode at Γ is 126 cm⁻¹, moving the atoms mostly along c, with 99% of its kinetic energy on Cd; and the lowest mode of the waves that double the cell, at q = (1/2, 1/2, 0), is 86 cm⁻¹, with 96% of its kinetic energy on Cd.", "A separate calculation of its harmonic spectrum, by frozen waves, found no imaginary mode at its own wavevectors.", "The remaining notes are on the crystal's structure and ground state.", "Another structure of this formula, one from the Materials Project in space group Pna2_1, lies 6 meV per atom below the crystal."]}, "run_times": {"this_property": ["Drawing of randomly displaced supercells: 1 s on 4 vCPUs (Intel Xeon).", "r²SCAN single point, 142 runs: from 6 s (24 atoms, 12 k-points) to 26 s (40 atoms, 12 k-points) on 4 vCPUs (AMD EPYC), summing to 35 min.", "r²SCAN single point, 2 runs (40 atoms, 16 k-points): 10 to 11 s each on 16 vCPUs (AMD EPYC).", "r²SCAN DFPT permittivity and Born charges with their ground state (8 atoms, 144 k-points, further k-points of its own for the field's response): 18 s on 4 vCPUs (AMD EPYC).", "phono3py and FourPhonon, phonon Boltzmann transport with three-phonon scattering and randomly sampled four-phonon processes, after a fit of force constants to given forces (8 atoms, 1,694 three-phonon q-points): 2.4 min on 16 vCPUs (Intel Xeon).", "Together these used 3.1 vCPU-hours."]}}